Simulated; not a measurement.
{"formula": "AgSbO3", "space_group": "Fd-3m", "property": "relaxed structure and ground state", "method": {"name": "optB86b-vdW", "program": "VASP 6.6.1", "in_general": "The crystal is relaxed with density functional theory in VASP, a plane-wave PAW code, using optB86b-vdW, a nonlocal van der Waals functional, with spin. DFT starts from a learned potential's guess (PET-MAD or PET-OMat) where that lies near the starting structure, and from the starting structure too where the guess goes far. A few collinear magnetic orders are tried wherever a moment survives, and the relaxation keeps the starting symmetry unless such an order lowers it. All this is at 0 K, for perfectly ordered crystals, without zero-point energy, spin–orbit coupling or a Hubbard U. VASP gives the energies, forces and stresses, and our own optimiser moves the atoms and the cell, with the stress corrected for the finite cutoff."}, "values": {"volume_Å3_per_atom": 13.88, "density_g_per_cm3": 6.64, "formation_energy_eV_per_atom": -1.055, "band_gap_eV": 0.19, "least_direct_gap_eV": 0.19, "magnetic_order": "none"}, "structure": {"origin_choice": 2, "cell": {"a": 10.355}, "sites": [["Ag", "16c", 0, 0, 0], ["Sb", "16d", 0.5, 0.5, 0.5], ["O", "48f", 0.4237, 0.125, 0.125]], "relaxed_in": "optB86b-vdW", "starting_structure": "a measured one from the Crystallography Open Database", "before_relaxation": {"space_group": "Fd-3m", "origin_choice": 2, "cell": {"a": 10.244}, "sites": [["Ag", "16c", 0, 0, 0], ["Sb", "16d", 0.5, 0.5, 0.5], ["O", "48f", 0.426, 0.125, 0.125]]}}, "measured": ["Measured at 298 K: a = 10.244 Å (Laurita et al., Inorganic Chemistry, 2013; COD 4336321). The relaxed volume is 3.3% larger. In the measured cell, the relaxed fractional coordinates put every atom within 0.03 Å of its measured place."], "notes_on_the_results": {"notes": ["Relaxed AgSbO₃: space group Fd-3m, 20 atoms in the primitive cell, 13.88 Å³ per atom, 6.64 g/cm³", "Neighbours: Ag has 6 O at 2.57 Å. Sb has 6 O at 1.99 Å [SbO₆ octahedron, angles 85 to 95°]. O has 2 Sb at 1.99 Å (133° apart) and 2 Ag at 2.57 Å. The shortest Ag–Ag distance is 3.66 Å, Ag–Sb 3.66 Å and Sb–Sb 3.66 Å.", "Formation energy: −1.055 eV per atom, from fcc Ag (space group Fm-3m), rhombohedral Sb (space group R-3m) and O₂ molecules.", "Magnetism: no moments. No lower state came from starting with parallel or opposed spins.", "Band gap (optB86b-vdW): 0.19 eV, direct, at Γ."]}, "run_times": {"this_calculation": ["VASP, optB86b-vdW single point, 4 runs (20 atoms): from 32 s (3×3×3 k-mesh, light settings) to 90 s (4×4×4 k-mesh) on 32 vCPUs, summing to 4.1 min.", "The learned potential PET-OMat, finite-difference Hessian to precondition DFT's relaxation, 2 runs (20 atoms): 9 s each on 4 vCPUs.", "VASP, optB86b-vdW relaxation, 2 runs (20 atoms, 4×4×4 k-mesh, 3 steps): 3.4 to 4.2 min each on 32 vCPUs (AMD EPYC).", "VASP, optB86b-vdW single point with band energies (20 atoms, 4×4×4 k-mesh, bands at 44 k-points): 5.0 min on 32 vCPUs (AMD EPYC).", "Together these used 8.9 vCPU-hours."]}}